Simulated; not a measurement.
{"formula": "Sc3Fe2Si3", "space_group": "Cmcm", "property": "surface energy and work function", "of": {"face": "(0 1 0)", "termination": "2 Sc, with 2 Si at 0.30 Å beneath it as cut"}, "method": {"name": "r²SCAN on a slab", "program": "dft", "known_error": "In our r²SCAN tests on four faces of Fe and Ni, work functions were 0.25 to 1.0 eV too low, and Fe's mean surface energy matched measurement; other magnets' are untested."}, "notes": ["The slab was started in the crystal's magnetic order, and no other was tried at the face.", "The surface stress is rough: in our test on one face of a metal, it went from 0.8 to 1.9 N/m with the mesh and the thickness.", "The moments are sizes, for each element's outermost atoms, however deep those lie. Each is within a sphere whose radius is about 0.4 of its atom's shortest bond, so a change in that bond at the face changes the value by that alone.", "The cut breaks 19.4 Sc–Sc (3.37 to 3.43 Å), 19.4 Sc–Si (2.94 to 3.03 Å), 7.8 Sc–Fe (2.99 Å) and 3.9 Si–Si (2.49 Å) bonds per nm², for the two new faces together.", "The slab is bare and stoichiometric. A learned potential (PET-OMat) chose its cut and starting positions, from which r²SCAN relaxed it. A reconstruction may have been missed, and no other thickness was tried.", "The remaining notes are on the crystal's structure and ground state.", "r²SCAN puts the magnetic metals Cr, Fe and Co too low in energy beside many of their compounds, so one that has been made can seem unstable, most of all where that element is among its competing phases.", "r²SCAN can give a metal moments that are too large, or that the real one lacks, and can choose the wrong order."], "values": {"surface_energy_J_per_m2": 1.32, "work_function_eV": 3.22, "tensile_surface_stress_averaged_over_directions_N_per_m": 0.6, "outer_atoms_move_out_from_slab_middle_A": {"Sc": -0.15}, "moment_within_spheres_of_topmost_atoms_μB": {"Fe": 1.77}, "their_moment_within_spheres_in_the_crystal_μB": {"Fe": 1.81}}, "structure": {"cell": {"a": 3.964, "b": 9.935, "c": 13.013}, "sites": [["Sc", "4c", 0, 0.1347, 0.25], ["Sc", "8f", 0, 0.417, 0.1129], ["Fe", "8f", 0, 0.2849, 0.583], ["Si", "4c", 0, 0.8297, 0.25], ["Si", "8f", 0, 0.1137, 0.0403]], "relaxed_in": "r²SCAN", "starting_structure": "a calculated one from the Materials Project", "slab": {"atoms": 48, "thickness_A": 14.9, "surface_cell": {"a": 3.96, "b": 13.01, "gamma": 90.0}}}, "ground_state": {"method": "r²SCAN", "program": "dft", "energy_above_hull_meV_per_atom": 4, "magnetic_order": "antiferromagnetic"}, "run_times": {"this_property": ["The learned potential PET-OMat, first guess at the structure, which DFT may not use (16 atoms): 11 s on 4 vCPUs (Intel Xeon).", "The learned potential PET-OMat, screening and relaxations of candidate slabs, 4 runs: from 35 s (at most 96 atoms, 1 face) to 2.6 min (at most 96 atoms, 13 faces) on 16 vCPUs, summing to 5.7 min.", "r²SCAN relaxation in a fixed cell, 3 runs (spin-polarised, cell with vacuum): from 72 s (16 atoms, 100 k-points, 5 steps) to 8.2 min (96 atoms, 12 k-points, 7 steps) on 16 vCPUs (Intel Xeon), summing to 12 min.", "r²SCAN single point, 6 runs (spin-polarised): from 47 s (16 atoms, 980 k-points) to 14 min (96 atoms, 30 k-points, cell with vacuum) on 16 vCPUs, summing to 24 min.", "Together these used 11 vCPU-hours.", "These runs were for 3 cuts of its faces together."]}}